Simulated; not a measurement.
{"formula": "CdGeP2", "space_group": "I-42d", "property": "point defect", "of": {"defect": "interstitial H"}, "method": {"name": "r²SCAN supercell at one k-point, searched from several starting structures in PBEsol, corrected for its size, and set against HSE06's band edges", "program": "VASP 6.6.1, with our DFT code for the band edges and the permittivity, and pydefect 0.10.1 for the correction", "known_error": "This sort of defect wasn't checked systematically, but donors' levels deeper than 0.1 eV were 0.4 eV from measured ones on average, and anion vacancies' 0.6 eV; formation energies were 0.5 eV off for Schottky and Frenkel pairs, nearly all in halides, and a like calculation of neutral oxygen vacancies was 0.8 eV off."}, "notes": ["Charges from +1 to −1 were calculated, in a supercell of 48 atoms whose images lie 10.6 Å apart. There, at one mean-value k-point, away from Γ, VASP relaxed ten defect structures with PBEsol, and then, with r²SCAN, the best at each charge that the defect held. A relaxation stops, often at its first step in the second functional, once it is predicted to gain under 4 meV more in the first or 8 meV in the second, and that gain is counted. One that runs out of steps may have up to 50 meV left. The size correction (after Kumagai and Oba) uses a static permittivity of 13.2 to 13.3 by axis.", "H₂ is taken as no richer than at 1000 K and 1 bar, and all else is at 0 K.", "Only its likeliest places were calculated, so a lower one may have been missed. Only the nearest neighbours are listed, so longer bonds may be left out.", "The remaining notes are on the crystal's structure and ground state.", "The gap in r²SCAN is typically 20 to 30% too narrow, by our tests."], "caution": "Some of these results are doubtful; see the notes after them.", "structure": {"cell": {"a": 5.76, "c": 10.828}, "sites": [["Cd", "4a", 0, 0, 0], ["Ge", "4b", 0, 0, 0.5], ["P", "8d", 0.2834, 0.25, 0.125]], "relaxed_in": "r²SCAN", "starting_structure": "a measured one from the Crystallography Open Database"}, "values": {"host_band_gap_eV": 1.67, "stable_charges": [1, -1], "further_charges_may_be_stable": true, "transition_levels": [{"charges": "+1/-1", "above_valence_band_eV": 1.32, "below_conduction_band_eV": 0.34}], "formation_energy_with_fermi_level_at_valence_band_top_eV": {"+1": 0.64, "-1": 3.29}, "formation_energy_with_fermi_level_in_mid_gap_eV": 1.48, "growth_for_these_energies": {"favours_the_defect": "most", "chemical_potentials_from_elements_at_0_K_eV": {"H": -0.71}, "in_equilibrium_with": ["H₂ gas at 1000 K and 1 bar"]}}, "ground_state": {"method": "r²SCAN", "program": "our DFT code", "energy_above_hull_meV_per_atom": 0, "magnetic_order": "none"}, "notes_on_the_results": {"notes": ["Aligned by the mean electrostatic potential, HSE06's valence-band top lies 0.26 eV below r²SCAN's, and its conduction-band bottom 0.15 eV above r²SCAN's, whose gap is 1.26 eV with the supercell's settings. Unless it is said below, a deep level stays put while those edges move, so its depth changes by that edge's shift.", "The level (+1/−1) is where those two charges cross, but the charge 0 may be stable between them, since the search for a trapped electron found only one that has at most a quarter of its orbital on any one atom, and whose depth this method can't give. The charge of −1 may not be stable at all, since the state at a charge of 0 may lie lower.", "At a charge of +1, it has 1 P at 1.42 Å. At a charge of −1, it has 1 P at 1.41 Å, and one P atom has moved 0.7 Å towards it.", "These further numbers aren't settled. By r²SCAN's own states, at +1, 0 and −1, (+1/0) lies 0.01 eV inside the conduction band. At a charge of 0 the search for a trapped electron found one that is bound by 0.05 eV, but only 19% of it lies on its leading atom. The distortion that traps the electron costs 0.39 eV, so that its light would peak at 1.23 eV.", "H is bonded at −1 as it is at +1, so it isn't a hydride there, and the two electrons are on the host."]}, "run_times": {"this_property": ["Our DFT code, r²SCAN single point (8 atoms, 75 k-points): 7 s on 4 vCPUs (Intel Xeon).", "Our DFT code, HSE06 single point with band energies (8 atoms, 75 k-points, bands at 3 k-points): 31 s on 16 vCPUs (AMD EPYC).", "Our DFT code, r²SCAN single point with band energies (8 atoms, 5×5×5 k-mesh, bands at 4 k-points): 11 s on 4 vCPUs (Intel Xeon).", "Our DFT code, r²SCAN DFPT Γ-point phonons, permittivity and Born charges with their ground state (8 atoms, 147 k-points, 256-point k-mesh for the field's response in a reduced basis): 2.2 min on 16 vCPUs (AMD EPYC).", "Our DFT code, r²SCAN DFPT permittivity and Born charges with their ground state (8 atoms, 600 k-points, 1,152-point non-uniform k-mesh for the field's response in a reduced basis): 15 min on 16 vCPUs (Intel Xeon).", "pydefect, finite-size charge corrections, 15 runs: 2 to 3 s each on 4 vCPUs, summing to 35 s.", "Its runs, timed or not, include those on the perfect crystal, and any on an element, but not those behind its hull of competing phases."]}}